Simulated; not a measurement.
{"material": "amorphous Al₀.₆P₀.₄O₁.₉ on GaN", "family": "amorphous insulators on GaN and silicon carbide", "design": {"channel": "GaN", "host": "Al", "guest": "P", "share": 0.4, "nitrogen": 0}, "what": "one periodic stack of amorphous Al₀.₆P₀.₄O₁.₉ and GaN(0001), with two interfaces", "formula": "Al25Ga120H18N120O89P17", "method": "Quenched from the melt with the learned potential PET-MAD, and partly relaxed in r²SCAN with the channel's inner planes held. The barriers use this stack's line-up, HSE06 edges for the channel, and dielectric-dependent PBE0 edges for the vibrating glass. The channel is two mirrored halves, whose backs are capped with hydrogen and face each other across a gap.", "check_against_measurements": {"summary": "Barriers for holes were compared with 18 photoemission values from three groups, mostly of simple oxides on GaN. A change of insulator within one group's values was 0.63 eV off, against 1.03 eV for predicting no change, but among the metal oxides alone it was hardly better than predicting no change. Barriers for electrons failed the same check (1.6 eV off, no better than no change), and oxynitrides, the interface's own dipole and the other properties are unchecked.", "properties": {"barrier for holes": {"bar": "missed, with an error in a change of 0.63 eV, where 0.5 was allowed and predicting no change gives 1.03", "least_change_taken_as_resolved": "0.65 eV"}}, "failed": {"barrier for electrons": "an error in a change of 1.63 eV, against a bar of 0.50 and 1.60 for predicting no change"}}, "known_limit": "Against 12 measured cases on GaN and SiC, ten of this method's conduction edges were within about 0.8 eV, as often high as low. MgO's was about 3 eV too low, and that of an oxide of Al and Ti 1.5 eV too high. So a change in the barrier for electrons between insulators was no better than predicting none.", "caveats": ["By our own rule, a cell is partly crystallised if its cations' strongest Bragg peak is over half a perfect crystal's. Glassy ones have 0.15 to 0.4 of it, and some lie between.", "The hybrid's gaps of these glasses can miss those of real films by about 2 eV either way. Silica's is 9.9 eV against a measured 8.9 (Afanas'ev and Stesmans, 2000), and MgO's barriers on GaN are 2.3 eV for holes and 0.1 for electrons, against a measured 1.2 and 2.8 (Supardan and colleagues, 2019)."], "against_photoemission": "This very pair wasn't compared. In the check's Al₂O₃ on GaN, the insulator's conduction edge over the channel's valence edge is 0.13 eV above the median of 3 series of measurements (whose values span 0.8 eV), and the barrier for holes is within 0.1 eV of the median of 2 series of measurements (whose values span 0.8 eV). In the check's Al₀.₆₄Ti₀.₃₆O₁.₆₈ on GaN, the insulator's conduction edge over the channel's valence edge is 1.55 eV above one group's measured value, and the barrier for holes is 0.66 eV above one group's measured value. This design may miss by another amount.", "quench_ps": 13.8, "partly_crystallised": false, "strongest_bragg_peak_of_the_cations": 0.213, "barriers_ev": {"electrons": 4.558, "holes": 0.913}, "r2scan_gap_at_one_k_point_ev": 1.107, "largest_force_left_ev_angstrom": 0.262, "structure_from_learned_potential": {"lattice_angstrom": [[9.567, 5.524, 0.0], [-9.567, 5.524, 0.0], [0.0, 0.0, 47.481]], "sites_fractional": [["Ga", 0.0032, 0.5046, 0.5898], ["Ga", 0.1508, 0.8234, 0.5914], ["Ga", 0.9793, 0.9891, 0.5904], ["Ga", 0.1647, 0.3333, 0.5898], ["Ga", 0.337, 0.6651, 0.5895], ["Ga", 0.3346, 0.1674, 0.5919], ["Ga", 0.5011, 0.5028, 0.5874], ["Ga", 0.6801, 0.835, 0.5902], ["Ga", 0.4878, 0.9886, 0.5914], ["Ga", 0.6648, 0.3322, 0.5895], ["Ga", 0.8412, 0.6662, 0.5948], ["Ga", 0.834, 0.1739, 0.5906], ["N", 0.171, 0.6684, 0.5771], ["N", 0.3234, 0.9955, 0.5784], ["N", 0.1605, 0.1604, 0.5806], ["N", 0.3303, 0.4967, 0.5763], ["N", 0.5077, 0.8327, 0.5781], ["N", 0.4978, 0.3321, 0.5767], ["N", 0.6719, 0.6666, 0.5766], ["N", 0.832, 0.0113, 0.5757], ["N", 0.6593, 0.1591, 0.5784], ["N", 0.8338, 0.4973, 0.5777], ["N", 0.9931, 0.8361, 0.5763], ["N", 0.0, 0.3367, 0.5764], ["Ga", 0.1672, 0.667, 0.536], ["Ga", 0.3316, 0.9992, 0.5368], ["Ga", 0.1658, 0.1652, 0.537], ["Ga", 0.3328, 0.4998, 0.5355], ["Ga", 0.502, 0.8338, 0.5365], ["Ga", 0.4998, 0.3329, 0.5357], ["Ga", 0.6687, 0.6674, 0.5362], ["Ga", 0.8334, 0.0016, 0.5353], ["Ga", 0.6659, 0.165, 0.5366], ["Ga", 0.8335, 0.5007, 0.5365], ["Ga", 0.9986, 0.8332, 0.5359], ["Ga", 0.9996, 0.3338, 0.5357], ["N", 0.0, 0.5, 0.5227], ["N", 0.1667, 0.8333, 0.5227], ["N", 0.0, 0.0, 0.5227], ["N", 0.1667, 0.3333, 0.5227], ["N", 0.3333, 0.6667, 0.5227], ["N", 0.3333, 0.1667, 0.5227], ["N", 0.5, 0.5, 0.5227], ["N", 0.6667, 0.8333, 0.5227], ["N", 0.5, 0.0, 0.5227], ["N", 0.6667, 0.3333, 0.5227], ["N", 0.8333, 0.6667, 0.5227], ["N", 0.8333, 0.1667, 0.5227], ["Ga", 0.0, 0.5, 0.4815], ["Ga", 0.1667, 0.8333, 0.4815], ["Ga", 0.0, 0.0, 0.4815], ["Ga", 0.1667, 0.3333, 0.4815], ["Ga", 0.3333, 0.6667, 0.4815], ["Ga", 0.3333, 0.1667, 0.4815], ["Ga", 0.5, 0.5, 0.4815], ["Ga", 0.6667, 0.8333, 0.4815], ["Ga", 0.5, 0.0, 0.4815], ["Ga", 0.6667, 0.3333, 0.4815], ["Ga", 0.8333, 0.6667, 0.4815], ["Ga", 0.8333, 0.1667, 0.4815], ["N", 0.1667, 0.6667, 0.468], ["N", 0.3333, 1.0, 0.468], ["N", 0.1667, 0.1667, 0.468], ["N", 0.3333, 0.5, 0.468], ["N", 0.5, 0.8333, 0.468], ["N", 0.5, 0.3333, 0.468], ["N", 0.6667, 0.6667, 0.468], ["N", 0.8333, 1.0, 0.468], ["N", 0.6667, 0.1667, 0.468], ["N", 0.8333, 0.5, 0.468], ["N", 0.0, 0.8333, 0.468], ["N", 1.0, 0.3333, 0.468], ["Ga", 0.1667, 0.6667, 0.4268], ["Ga", 0.3333, 1.0, 0.4268], ["Ga", 0.1667, 0.1667, 0.4268], ["Ga", 0.3333, 0.5, 0.4268], ["Ga", 0.5, 0.8333, 0.4268], ["Ga", 0.5, 0.3333, 0.4268], ["Ga", 0.6667, 0.6667, 0.4268], ["Ga", 0.8333, 1.0, 0.4268], ["Ga", 0.6667, 0.1667, 0.4268], ["Ga", 0.8333, 0.5, 0.4268], ["Ga", 0.0, 0.8333, 0.4268], ["Ga", 1.0, 0.3333, 0.4268], ["N", 0.0, 0.5, 0.4133], ["N", 0.1667, 0.8333, 0.4133], ["N", 0.0, 0.0, 0.4133], ["N", 0.1667, 0.3333, 0.4133], ["N", 0.3333, 0.6667, 0.4133], ["N", 0.3333, 0.1667, 0.4133], ["N", 0.5, 0.5, 0.4133], ["N", 0.6667, 0.8333, 0.4133], ["N", 0.5, 0.0, 0.4133], ["N", 0.6667, 0.3333, 0.4133], ["N", 0.8333, 0.6667, 0.4133], ["N", 0.8333, 0.1667, 0.4133], ["Ga", 0.0, 0.5, 0.3721], ["Ga", 0.1667, 0.8333, 0.3721], ["Ga", 0.0, 0.0, 0.3721], ["Ga", 0.1667, 0.3333, 0.3721], ["Ga", 0.3333, 0.6667, 0.3721], ["Ga", 0.3333, 0.1667, 0.3721], ["Ga", 0.5, 0.5, 0.3721], ["Ga", 0.6667, 0.8333, 0.3721], ["Ga", 0.5, 0.0, 0.3721], ["Ga", 0.6667, 0.3333, 0.3721], ["Ga", 0.8333, 0.6667, 0.3721], ["Ga", 0.8333, 0.1667, 0.3721], ["N", 0.1667, 0.6667, 0.3586], ["N", 0.3333, 1.0, 0.3586], ["N", 0.1667, 0.1667, 0.3586], ["N", 0.3333, 0.5, 0.3586], ["N", 0.5, 0.8333, 0.3586], ["N", 0.5, 0.3333, 0.3586], ["N", 0.6667, 0.6667, 0.3586], ["N", 0.8333, 1.0, 0.3586], ["N", 0.6667, 0.1667, 0.3586], ["N", 0.8333, 0.5, 0.3586], ["N", 0.0, 0.8333, 0.3586], ["N", 1.0, 0.3333, 0.3586], ["H", 0.3333, 1.0, 0.3372], ["H", 0.1667, 0.1667, 0.3372], ["H", 0.3333, 0.5, 0.3372], ["H", 0.5, 0.8333, 0.3372], ["H", 0.6667, 0.6667, 0.3372], ["H", 0.6667, 0.1667, 0.3372], ["H", 0.8333, 0.5, 0.3372], ["H", 0.0, 0.8333, 0.3372], ["H", 1.0, 0.3333, 0.3372], ["Ga", 0.0001, 0.4997, 0.0029], ["Ga", 0.1699, 0.8357, 0.999], ["Ga", 0.0019, 0.0058, 0.9996], ["Ga", 0.168, 0.337, 0.0041], ["Ga", 0.3495, 0.6666, 0.9985], ["Ga", 0.3346, 0.1689, 0.0026], ["Ga", 0.4987, 0.4954, 0.0012], ["Ga", 0.6614, 0.8287, 0.9979], ["Ga", 0.4938, 0.9934, 0.9996], ["Ga", 0.6662, 0.3295, 0.9989], ["Ga", 0.8323, 0.6686, 0.9994], ["Ga", 0.8397, 0.1701, 0.0012], ["N", 0.1752, 0.6695, 0.0106], ["N", 0.3324, 0.9993, 0.0136], ["N", 0.1668, 0.1679, 0.0145], ["N", 0.3361, 0.4989, 0.0155], ["N", 0.5054, 0.8376, 0.0142], ["N", 0.5023, 0.3313, 0.0151], ["N", 0.6665, 0.6666, 0.0128], ["N", 0.8332, 0.9992, 0.0128], ["N", 0.6665, 0.1608, 0.012], ["N", 0.8318, 0.502, 0.0128], ["N", 0.0033, 0.8358, 0.0118], ["N", 0.9988, 0.3337, 0.0164], ["Ga", 0.1693, 0.6678, 0.0539], ["Ga", 0.3337, 0.9997, 0.055], ["Ga", 0.1665, 0.1666, 0.0554], ["Ga", 0.3344, 0.5006, 0.0556], ["Ga", 0.5015, 0.8341, 0.0547], ["Ga", 0.5008, 0.3336, 0.0553], ["Ga", 0.6665, 0.6672, 0.0543], ["Ga", 0.8329, 0.9996, 0.0542], ["Ga", 0.6664, 0.1657, 0.0541], ["Ga", 0.8319, 0.5, 0.0545], ["Ga", 0.0006, 0.8338, 0.0541], ["Ga", 0.9994, 0.3327, 0.0564], ["N", 0.0, 0.5, 0.0682], ["N", 0.1667, 0.8333, 0.0682], ["N", 0.0, 0.0, 0.0682], ["N", 0.1667, 0.3333, 0.0682], ["N", 0.3333, 0.6667, 0.0682], ["N", 0.3333, 0.1667, 0.0682], ["N", 0.5, 0.5, 0.0682], ["N", 0.6667, 0.8333, 0.0682], ["N", 0.5, 0.0, 0.0682], ["N", 0.6667, 0.3333, 0.0682], ["N", 0.8333, 0.6667, 0.0682], ["N", 0.8333, 0.1667, 0.0682], ["Ga", 0.0, 0.5, 0.1094], ["Ga", 0.1667, 0.8333, 0.1094], ["Ga", 0.0, 0.0, 0.1094], ["Ga", 0.1667, 0.3333, 0.1094], ["Ga", 0.3333, 0.6667, 0.1094], ["Ga", 0.3333, 0.1667, 0.1094], ["Ga", 0.5, 0.5, 0.1094], ["Ga", 0.6667, 0.8333, 0.1094], ["Ga", 0.5, 0.0, 0.1094], ["Ga", 0.6667, 0.3333, 0.1094], ["Ga", 0.8333, 0.6667, 0.1094], ["Ga", 0.8333, 0.1667, 0.1094], ["N", 0.1667, 0.6667, 0.1229], ["N", 0.3333, 1.0, 0.1229], ["N", 0.1667, 0.1667, 0.1229], ["N", 0.3333, 0.5, 0.1229], ["N", 0.5, 0.8333, 0.1229], ["N", 0.5, 0.3333, 0.1229], ["N", 0.6667, 0.6667, 0.1229], ["N", 0.8333, 1.0, 0.1229], ["N", 0.6667, 0.1667, 0.1229], ["N", 0.8333, 0.5, 0.1229], ["N", 0.0, 0.8333, 0.1229], ["N", 1.0, 0.3333, 0.1229], ["Ga", 0.1667, 0.6667, 0.1641], ["Ga", 0.3333, 1.0, 0.1641], ["Ga", 0.1667, 0.1667, 0.1641], ["Ga", 0.3333, 0.5, 0.1641], ["Ga", 0.5, 0.8333, 0.1641], ["Ga", 0.5, 0.3333, 0.1641], ["Ga", 0.6667, 0.6667, 0.1641], ["Ga", 0.8333, 1.0, 0.1641], ["Ga", 0.6667, 0.1667, 0.1641], ["Ga", 0.8333, 0.5, 0.1641], ["Ga", 0.0, 0.8333, 0.1641], ["Ga", 1.0, 0.3333, 0.1641], ["N", 0.0, 0.5, 0.1776], ["N", 0.1667, 0.8333, 0.1776], ["N", 0.0, 0.0, 0.1776], ["N", 0.1667, 0.3333, 0.1776], ["N", 0.3333, 0.6667, 0.1776], ["N", 0.3333, 0.1667, 0.1776], ["N", 0.5, 0.5, 0.1776], ["N", 0.6667, 0.8333, 0.1776], ["N", 0.5, 0.0, 0.1776], ["N", 0.6667, 0.3333, 0.1776], ["N", 0.8333, 0.6667, 0.1776], ["N", 0.8333, 0.1667, 0.1776], ["Ga", 0.0, 0.5, 0.2188], ["Ga", 0.1667, 0.8333, 0.2188], ["Ga", 0.0, 0.0, 0.2188], ["Ga", 0.1667, 0.3333, 0.2188], ["Ga", 0.3333, 0.6667, 0.2188], ["Ga", 0.3333, 0.1667, 0.2188], ["Ga", 0.5, 0.5, 0.2188], ["Ga", 0.6667, 0.8333, 0.2188], ["Ga", 0.5, 0.0, 0.2188], ["Ga", 0.6667, 0.3333, 0.2188], ["Ga", 0.8333, 0.6667, 0.2188], ["Ga", 0.8333, 0.1667, 0.2188], ["N", 0.1667, 0.6667, 0.2323], ["N", 0.3333, 1.0, 0.2323], ["N", 0.1667, 0.1667, 0.2323], ["N", 0.3333, 0.5, 0.2323], ["N", 0.5, 0.8333, 0.2323], ["N", 0.5, 0.3333, 0.2323], ["N", 0.6667, 0.6667, 0.2323], ["N", 0.8333, 1.0, 0.2323], ["N", 0.6667, 0.1667, 0.2323], ["N", 0.8333, 0.5, 0.2323], ["N", 0.0, 0.8333, 0.2323], ["N", 1.0, 0.3333, 0.2323], ["H", 0.3333, 1.0, 0.2538], ["H", 0.1667, 0.1667, 0.2538], ["H", 0.3333, 0.5, 0.2538], ["H", 0.5, 0.8333, 0.2538], ["H", 0.6667, 0.6667, 0.2538], ["H", 0.6667, 0.1667, 0.2538], ["H", 0.8333, 0.5, 0.2538], ["H", 0.0, 0.8333, 0.2538], ["H", 1.0, 0.3333, 0.2538], ["O", 0.4072, 0.8901, 0.9647], ["O", 0.0733, 0.3855, 0.7249], ["O", 0.3423, 0.5727, 0.7653], ["O", 0.6728, 0.2388, 0.7645], ["O", 0.557, 0.4001, 0.6614], ["O", 0.8051, 0.8678, 0.6209], ["Al", 0.7541, 0.4209, 0.7609], ["O", 0.901, 0.4822, 0.7392], ["O", 0.8519, 0.3244, 0.8742], ["O", 0.461, 0.6695, 0.9692], ["Al", 0.2336, 0.0778, 0.776], ["O", 0.6556, 0.7005, 0.7597], ["O", 0.035, 0.357, 0.6729], ["O", 0.9198, 0.5701, 0.6782], ["O", 0.4187, 0.9635, 0.8318], ["O", 0.9751, 0.4556, 0.9653], ["O", 0.3492, 0.6715, 0.6281], ["P", 0.3028, 0.8517, 0.9402], ["O", 0.164, 0.3847, 0.9668], ["Al", 0.0083, 0.4207, 0.7564], ["O", 0.1875, 0.7856, 0.8089], ["O", 0.3533, 0.0932, 0.8732], ["O", 0.0145, 0.477, 0.6308], ["O", 0.4016, 0.9217, 0.627], ["P", 0.7786, 0.7754, 0.9412], ["O", 0.0257, 0.5743, 0.8887], ["O", 0.6644, 0.0122, 0.764], ["Al", 0.176, 0.0396, 0.945], ["O", 0.4611, 0.4633, 0.7307], ["Al", 0.5858, 0.1341, 0.833], ["O", 0.0173, 0.7143, 0.6197], ["Al", 0.7908, 0.6557, 0.8468], ["O", 0.293, 0.9953, 0.7017], ["O", 0.1812, 0.8764, 0.9549], ["P", 0.8025, 0.7561, 0.7484], ["O", 0.8267, 0.0452, 0.8581], ["O", 0.6385, 0.2808, 0.6272], ["O", 0.3162, 0.3064, 0.8767], ["O", 0.5899, 0.4155, 0.7681], ["O", 0.7476, 0.8792, 0.9606], ["Al", 0.0331, 0.6379, 0.6512], ["O", 0.3578, 0.029, 0.7872], ["O", 0.8247, 0.907, 0.8162], ["O", 0.1426, 0.3404, 0.6287], ["O", 0.3621, 0.9522, 0.9159], ["O", 0.5003, 0.2615, 0.7255], ["P", 0.6116, 0.5418, 0.6445], ["O", 0.6032, 0.8375, 0.8433], ["Al", 1.0, 0.6125, 0.8086], ["Al", 0.5789, 0.8947, 0.6977], ["Al", 0.472, 0.1143, 0.7055], ["O", 0.3289, 0.1604, 0.9633], ["O", 0.2133, 0.7426, 0.6586], ["Al", 0.4852, 0.6246, 0.7452], ["O", 0.0338, 0.0454, 0.9605], ["O", 0.2026, 0.1069, 0.9109], ["P", 0.7389, 0.1574, 0.7774], ["O", 0.0875, 0.7635, 0.7163], ["Al", 0.7765, 0.1397, 0.8808], ["O", 0.4638, 0.5731, 0.87], ["Al", 0.8829, 0.04, 0.938], ["Al", 0.9276, 0.6119, 0.713], ["P", 0.9743, 0.2741, 0.7039], ["Al", 0.49, 0.9047, 0.749], ["P", 0.4637, 0.345, 0.7463], ["O", 0.0567, 0.3949, 0.9224], ["O", 0.3665, 0.7791, 0.8773], ["Al", 0.9074, 0.9779, 0.7006], ["O", 0.8335, 0.7014, 0.9604], ["P", 0.2133, 0.8968, 0.7264], ["O", 0.647, 0.5674, 0.8258], ["Al", 0.6438, 0.4318, 0.8092], ["P", 0.9149, 0.4799, 0.8666], ["P", 0.5186, 0.2539, 0.6467], ["P", 0.7614, 0.8985, 0.8453], ["Al", 0.4163, 0.958, 0.8771], ["O", 0.568, 0.2736, 0.8252], ["O", 0.4957, 0.4468, 0.9631], ["O", 0.7389, 0.9289, 0.6831], ["O", 0.1094, 0.0273, 0.8007], ["P", 0.3366, 0.1899, 0.893], ["O", 0.3195, 0.6233, 0.8257], ["O", 0.3107, 0.8577, 0.7414], ["O", 0.8052, 0.5266, 0.8672], ["O", 0.6518, 0.6609, 0.6647], ["O", 0.488, 0.5167, 0.6261], ["O", 0.6289, 0.2863, 0.9624], ["Al", 0.4914, 0.2952, 0.9486], ["O", 0.9031, 0.7786, 0.7722], ["O", 0.2126, 0.4702, 0.8798], ["O", 0.8107, 0.0944, 0.9133], ["O", 0.3617, 0.4699, 0.9175], ["O", 0.9439, 0.7306, 0.8247], ["O", 0.4655, 0.8273, 0.6688], ["O", 0.5162, 0.1649, 0.6705], ["O", 0.3334, 0.2523, 0.7633], ["O", 0.4632, 0.273, 0.9122], ["O", 0.987, 0.508, 0.8381], ["O", 0.8854, 0.8842, 0.9217], ["P", 0.3355, 0.9011, 0.8037], ["O", 0.8552, 0.8948, 0.7328], ["Al", 0.1626, 0.5657, 0.9032], ["O", 0.9463, 0.895, 0.6741], ["Al", 0.28, 0.6289, 0.7917], ["O", 0.3794, 0.1969, 0.6309], ["O", 0.7927, 0.8006, 0.8635], ["O", 0.547, 0.0162, 0.7159], ["O", 0.5123, 0.779, 0.7271], ["O", 0.8788, 0.2126, 0.6303], ["Al", 0.4794, 0.5717, 0.9431], ["Al", 0.7886, 0.8378, 0.6579], ["Al", 0.9571, 0.8743, 0.8045], ["O", 0.1656, 0.9764, 0.7454], ["O", 0.7977, 0.6427, 0.7281], ["O", 0.7354, 0.5621, 0.6268], ["O", 0.2362, 0.6968, 0.9323], ["O", 0.7122, 0.1388, 0.8094], ["O", 0.6434, 0.6719, 0.927], ["O", 0.8248, 0.2278, 0.7053], ["Al", 0.433, 0.7053, 0.8523], ["O", 0.4078, 0.8329, 0.7864], ["O", 0.0135, 0.1591, 0.7026], ["P", 0.3416, 0.4582, 0.8853], ["O", 0.0929, 0.5503, 0.7831], ["P", 0.3576, 0.7916, 0.6461], ["O", 0.5989, 0.0856, 0.8695], ["P", 0.0269, 0.3613, 0.9529], ["P", 0.0141, 0.3392, 0.6409], ["O", 0.9122, 0.2033, 0.9614], ["O", 0.8195, 0.4918, 0.7941], ["O", 0.8973, 0.2495, 0.7714]]}, "structure_after_r2scan": {"lattice_angstrom": [[9.567, 5.524, 0.0], [-9.567, 5.524, 0.0], [0.0, 0.0, 47.481]], "sites_fractional": [["Ga", 0.0032, 0.5052, 0.5904], ["Ga", 0.1516, 0.824, 0.592], ["Ga", 0.9805, 0.9902, 0.5905], ["Ga", 0.1645, 0.3341, 0.5902], ["Ga", 0.3367, 0.6655, 0.59], ["Ga", 0.3346, 0.1684, 0.5922], ["Ga", 0.5017, 0.504, 0.5877], ["Ga", 0.6808, 0.8361, 0.5906], ["Ga", 0.487, 0.9887, 0.5919], ["Ga", 0.6641, 0.3321, 0.5902], ["Ga", 0.8414, 0.6661, 0.595], ["Ga", 0.8341, 0.1742, 0.5909], ["N", 0.1708, 0.6686, 0.5772], ["N", 0.3237, 0.9967, 0.5785], ["N", 0.1609, 0.1616, 0.5806], ["N", 0.3305, 0.4974, 0.5766], ["N", 0.5074, 0.8331, 0.5784], ["N", 0.4982, 0.3331, 0.5768], ["N", 0.6724, 0.6678, 0.5767], ["N", 0.8327, 0.0117, 0.5758], ["N", 0.6594, 0.1595, 0.5786], ["N", 0.8335, 0.4969, 0.5779], ["N", 0.9936, 0.8363, 0.5766], ["N", 0.0, 0.3372, 0.5765], ["Ga", 0.1671, 0.667, 0.5362], ["Ga", 0.3314, 0.9993, 0.537], ["Ga", 0.1658, 0.1653, 0.5373], ["Ga", 0.3327, 0.4998, 0.5358], ["Ga", 0.502, 0.8339, 0.5368], ["Ga", 0.4999, 0.3331, 0.536], ["Ga", 0.6688, 0.6675, 0.5363], ["Ga", 0.8333, 0.0018, 0.5355], ["Ga", 0.6657, 0.165, 0.5369], ["Ga", 0.8335, 0.5005, 0.5368], ["Ga", 0.9986, 0.8331, 0.5361], ["Ga", 0.9997, 0.334, 0.536], ["N", 0.0, 0.5, 0.5227], ["N", 0.1667, 0.8333, 0.5227], ["N", 0.0, 0.0, 0.5227], ["N", 0.1667, 0.3333, 0.5227], ["N", 0.3333, 0.6667, 0.5227], ["N", 0.3333, 0.1667, 0.5227], ["N", 0.5, 0.5, 0.5227], ["N", 0.6667, 0.8333, 0.5227], ["N", 0.5, 0.0, 0.5227], ["N", 0.6667, 0.3333, 0.5227], ["N", 0.8333, 0.6667, 0.5227], ["N", 0.8333, 0.1667, 0.5227], ["Ga", 0.0, 0.5, 0.4815], ["Ga", 0.1667, 0.8333, 0.4815], ["Ga", 0.0, 0.0, 0.4815], ["Ga", 0.1667, 0.3333, 0.4815], ["Ga", 0.3333, 0.6667, 0.4815], ["Ga", 0.3333, 0.1667, 0.4815], ["Ga", 0.5, 0.5, 0.4815], ["Ga", 0.6667, 0.8333, 0.4815], ["Ga", 0.5, 0.0, 0.4815], ["Ga", 0.6667, 0.3333, 0.4815], ["Ga", 0.8333, 0.6667, 0.4815], ["Ga", 0.8333, 0.1667, 0.4815], ["N", 0.1667, 0.6667, 0.468], ["N", 0.3333, 1.0, 0.468], ["N", 0.1667, 0.1667, 0.468], ["N", 0.3333, 0.5, 0.468], ["N", 0.5, 0.8333, 0.468], ["N", 0.5, 0.3333, 0.468], ["N", 0.6667, 0.6667, 0.468], ["N", 0.8333, 1.0, 0.468], ["N", 0.6667, 0.1667, 0.468], ["N", 0.8333, 0.5, 0.468], ["N", 0.0, 0.8333, 0.468], ["N", 1.0, 0.3333, 0.468], ["Ga", 0.1667, 0.6667, 0.4268], ["Ga", 0.3333, 1.0, 0.4268], ["Ga", 0.1667, 0.1667, 0.4268], ["Ga", 0.3333, 0.5, 0.4268], ["Ga", 0.5, 0.8333, 0.4268], ["Ga", 0.5, 0.3333, 0.4268], ["Ga", 0.6667, 0.6667, 0.4268], ["Ga", 0.8333, 1.0, 0.4268], ["Ga", 0.6667, 0.1667, 0.4268], ["Ga", 0.8333, 0.5, 0.4268], ["Ga", 0.0, 0.8333, 0.4268], ["Ga", 1.0, 0.3333, 0.4268], ["N", 0.0, 0.5, 0.4133], ["N", 0.1667, 0.8333, 0.4133], ["N", 0.0, 0.0, 0.4133], ["N", 0.1667, 0.3333, 0.4133], ["N", 0.3333, 0.6667, 0.4133], ["N", 0.3333, 0.1667, 0.4133], ["N", 0.5, 0.5, 0.4133], ["N", 0.6667, 0.8333, 0.4133], ["N", 0.5, 0.0, 0.4133], ["N", 0.6667, 0.3333, 0.4133], ["N", 0.8333, 0.6667, 0.4133], ["N", 0.8333, 0.1667, 0.4133], ["Ga", 0.0, 0.5, 0.3721], ["Ga", 0.1667, 0.8333, 0.3721], ["Ga", 0.0, 0.0, 0.3721], ["Ga", 0.1667, 0.3333, 0.3721], ["Ga", 0.3333, 0.6667, 0.3721], ["Ga", 0.3333, 0.1667, 0.3721], ["Ga", 0.5, 0.5, 0.3721], ["Ga", 0.6667, 0.8333, 0.3721], ["Ga", 0.5, 0.0, 0.3721], ["Ga", 0.6667, 0.3333, 0.3721], ["Ga", 0.8333, 0.6667, 0.3721], ["Ga", 0.8333, 0.1667, 0.3721], ["N", 0.1667, 0.6667, 0.3586], ["N", 0.3333, 1.0, 0.3586], ["N", 0.1667, 0.1667, 0.3586], ["N", 0.3333, 0.5, 0.3586], ["N", 0.5, 0.8333, 0.3586], ["N", 0.5, 0.3333, 0.3586], ["N", 0.6667, 0.6667, 0.3586], ["N", 0.8333, 1.0, 0.3586], ["N", 0.6667, 0.1667, 0.3586], ["N", 0.8333, 0.5, 0.3586], ["N", 0.0, 0.8333, 0.3586], ["N", 1.0, 0.3333, 0.3586], ["H", 0.3333, 1.0, 0.3372], ["H", 0.1667, 0.1667, 0.3372], ["H", 0.3333, 0.5, 0.3372], ["H", 0.5, 0.8333, 0.3372], ["H", 0.6667, 0.6667, 0.3372], ["H", 0.6667, 0.1667, 0.3372], ["H", 0.8333, 0.5, 0.3372], ["H", 0.0, 0.8333, 0.3372], ["H", 1.0, 0.3333, 0.3372], ["Ga", 0.9997, 0.4966, 0.9996], ["Ga", 0.1696, 0.8375, 0.9987], ["Ga", 0.0003, 0.0063, 0.9994], ["Ga", 0.1665, 0.3361, 0.0032], ["Ga", 0.3478, 0.6666, 0.9985], ["Ga", 0.3341, 0.1701, 0.0022], ["Ga", 0.4986, 0.4953, 0.0012], ["Ga", 0.6608, 0.8297, 0.9985], ["Ga", 0.4943, 0.9956, 0.9991], ["Ga", 0.6652, 0.3293, 0.9982], ["Ga", 0.8322, 0.6699, 0.9986], ["Ga", 0.8376, 0.1676, 0.0018], ["N", 0.173, 0.669, 0.0097], ["N", 0.3321, 0.0003, 0.0134], ["N", 0.1665, 0.1682, 0.0145], ["N", 0.335, 0.4984, 0.0152], ["N", 0.5035, 0.8383, 0.0142], ["N", 0.5022, 0.3316, 0.0151], ["N", 0.6663, 0.6668, 0.0129], ["N", 0.8322, 0.9978, 0.0137], ["N", 0.6657, 0.1618, 0.0123], ["N", 0.8337, 0.5025, 0.0115], ["N", 0.0027, 0.8361, 0.0117], ["N", 0.9986, 0.3348, 0.016], ["Ga", 0.1682, 0.667, 0.0533], ["Ga", 0.3336, 0.9999, 0.0547], ["Ga", 0.1664, 0.1668, 0.0552], ["Ga", 0.334, 0.5001, 0.0553], ["Ga", 0.5013, 0.8344, 0.0546], ["Ga", 0.5007, 0.3334, 0.0552], ["Ga", 0.6666, 0.6672, 0.0542], ["Ga", 0.833, 0.9994, 0.0545], ["Ga", 0.6661, 0.1658, 0.054], ["Ga", 0.8327, 0.5001, 0.0536], ["Ga", 0.0004, 0.8339, 0.0539], ["Ga", 0.9996, 0.3335, 0.0559], ["N", 0.0, 0.5, 0.0682], ["N", 0.1667, 0.8333, 0.0682], ["N", 0.0, 0.0, 0.0682], ["N", 0.1667, 0.3333, 0.0682], ["N", 0.3333, 0.6667, 0.0682], ["N", 0.3333, 0.1667, 0.0682], ["N", 0.5, 0.5, 0.0682], ["N", 0.6667, 0.8333, 0.0682], ["N", 0.5, 0.0, 0.0682], ["N", 0.6667, 0.3333, 0.0682], ["N", 0.8333, 0.6667, 0.0682], ["N", 0.8333, 0.1667, 0.0682], ["Ga", 0.0, 0.5, 0.1094], ["Ga", 0.1667, 0.8333, 0.1094], ["Ga", 0.0, 0.0, 0.1094], ["Ga", 0.1667, 0.3333, 0.1094], ["Ga", 0.3333, 0.6667, 0.1094], ["Ga", 0.3333, 0.1667, 0.1094], ["Ga", 0.5, 0.5, 0.1094], ["Ga", 0.6667, 0.8333, 0.1094], ["Ga", 0.5, 0.0, 0.1094], ["Ga", 0.6667, 0.3333, 0.1094], ["Ga", 0.8333, 0.6667, 0.1094], ["Ga", 0.8333, 0.1667, 0.1094], ["N", 0.1667, 0.6667, 0.1229], ["N", 0.3333, 1.0, 0.1229], ["N", 0.1667, 0.1667, 0.1229], ["N", 0.3333, 0.5, 0.1229], ["N", 0.5, 0.8333, 0.1229], ["N", 0.5, 0.3333, 0.1229], ["N", 0.6667, 0.6667, 0.1229], ["N", 0.8333, 1.0, 0.1229], ["N", 0.6667, 0.1667, 0.1229], ["N", 0.8333, 0.5, 0.1229], ["N", 0.0, 0.8333, 0.1229], ["N", 1.0, 0.3333, 0.1229], ["Ga", 0.1667, 0.6667, 0.1641], ["Ga", 0.3333, 1.0, 0.1641], ["Ga", 0.1667, 0.1667, 0.1641], ["Ga", 0.3333, 0.5, 0.1641], ["Ga", 0.5, 0.8333, 0.1641], ["Ga", 0.5, 0.3333, 0.1641], ["Ga", 0.6667, 0.6667, 0.1641], ["Ga", 0.8333, 1.0, 0.1641], ["Ga", 0.6667, 0.1667, 0.1641], ["Ga", 0.8333, 0.5, 0.1641], ["Ga", 0.0, 0.8333, 0.1641], ["Ga", 1.0, 0.3333, 0.1641], ["N", 0.0, 0.5, 0.1776], ["N", 0.1667, 0.8333, 0.1776], ["N", 0.0, 0.0, 0.1776], ["N", 0.1667, 0.3333, 0.1776], ["N", 0.3333, 0.6667, 0.1776], ["N", 0.3333, 0.1667, 0.1776], ["N", 0.5, 0.5, 0.1776], ["N", 0.6667, 0.8333, 0.1776], ["N", 0.5, 0.0, 0.1776], ["N", 0.6667, 0.3333, 0.1776], ["N", 0.8333, 0.6667, 0.1776], ["N", 0.8333, 0.1667, 0.1776], ["Ga", 0.0, 0.5, 0.2188], ["Ga", 0.1667, 0.8333, 0.2188], ["Ga", 0.0, 0.0, 0.2188], ["Ga", 0.1667, 0.3333, 0.2188], ["Ga", 0.3333, 0.6667, 0.2188], ["Ga", 0.3333, 0.1667, 0.2188], ["Ga", 0.5, 0.5, 0.2188], ["Ga", 0.6667, 0.8333, 0.2188], ["Ga", 0.5, 0.0, 0.2188], ["Ga", 0.6667, 0.3333, 0.2188], ["Ga", 0.8333, 0.6667, 0.2188], ["Ga", 0.8333, 0.1667, 0.2188], ["N", 0.1667, 0.6667, 0.2323], ["N", 0.3333, 1.0, 0.2323], ["N", 0.1667, 0.1667, 0.2323], ["N", 0.3333, 0.5, 0.2323], ["N", 0.5, 0.8333, 0.2323], ["N", 0.5, 0.3333, 0.2323], ["N", 0.6667, 0.6667, 0.2323], ["N", 0.8333, 1.0, 0.2323], ["N", 0.6667, 0.1667, 0.2323], ["N", 0.8333, 0.5, 0.2323], ["N", 0.0, 0.8333, 0.2323], ["N", 1.0, 0.3333, 0.2323], ["H", 0.3333, 1.0, 0.2538], ["H", 0.1667, 0.1667, 0.2538], ["H", 0.3333, 0.5, 0.2538], ["H", 0.5, 0.8333, 0.2538], ["H", 0.6667, 0.6667, 0.2538], ["H", 0.6667, 0.1667, 0.2538], ["H", 0.8333, 0.5, 0.2538], ["H", 0.0, 0.8333, 0.2538], ["H", 1.0, 0.3333, 0.2538], ["O", 0.4183, 0.9087, 0.9631], ["O", 0.0627, 0.3906, 0.7254], ["O", 0.33, 0.579, 0.7655], ["O", 0.6618, 0.24, 0.7647], ["O", 0.5562, 0.4028, 0.6616], ["O", 0.804, 0.8702, 0.6215], ["Al", 0.7425, 0.4224, 0.7621], ["O", 0.8889, 0.4833, 0.7401], ["O", 0.8432, 0.3323, 0.8764], ["O", 0.4555, 0.6725, 0.9688], ["Al", 0.2206, 0.0795, 0.7769], ["O", 0.6429, 0.6997, 0.7602], ["O", 0.032, 0.3558, 0.6732], ["O", 0.9138, 0.5721, 0.6789], ["O", 0.41, 0.9704, 0.8328], ["O", 0.9822, 0.4475, 0.962], ["O", 0.3453, 0.6708, 0.6285], ["P", 0.3114, 0.8703, 0.9394], ["O", 0.1585, 0.3679, 0.9655], ["Al", 0.9981, 0.4241, 0.7573], ["O", 0.1783, 0.7887, 0.8105], ["O", 0.3431, 0.1043, 0.872], ["O", 0.0116, 0.4768, 0.6313], ["O", 0.3926, 0.918, 0.6268], ["P", 0.7752, 0.7801, 0.9412], ["O", 0.0266, 0.5812, 0.8907], ["O", 0.6551, 0.014, 0.7643], ["Al", 0.1731, 0.0472, 0.9451], ["O", 0.447, 0.4638, 0.7316], ["Al", 0.5806, 0.1424, 0.8331], ["O", 0.0177, 0.7134, 0.62], ["Al", 0.783, 0.6614, 0.8488], ["O", 0.2828, 0.9956, 0.7023], ["O", 0.1875, 0.8879, 0.9544], ["P", 0.7904, 0.7568, 0.7491], ["O", 0.8197, 0.055, 0.8594], ["O", 0.6322, 0.2768, 0.6276], ["O", 0.3035, 0.3151, 0.877], ["O", 0.578, 0.4174, 0.7689], ["O", 0.7423, 0.8791, 0.9613], ["Al", 0.0291, 0.6374, 0.6522], ["O", 0.3452, 0.0318, 0.7882], ["O", 0.8143, 0.9134, 0.8175], ["O", 0.1413, 0.3418, 0.6289], ["O", 0.3662, 0.9696, 0.9145], ["O", 0.486, 0.2618, 0.7263], ["P", 0.613, 0.5446, 0.6447], ["O", 0.596, 0.8484, 0.845], ["Al", 0.9868, 0.6144, 0.8099], ["Al", 0.5726, 0.898, 0.6984], ["Al", 0.4615, 0.116, 0.7065], ["O", 0.3276, 0.1672, 0.963], ["O", 0.2095, 0.7405, 0.6596], ["Al", 0.4732, 0.6266, 0.7458], ["O", 0.0287, 0.0424, 0.961], ["O", 0.1964, 0.1127, 0.911], ["P", 0.7287, 0.1594, 0.7776], ["O", 0.0782, 0.7644, 0.7174], ["Al", 0.7657, 0.146, 0.8828], ["O", 0.456, 0.5825, 0.8713], ["Al", 0.8668, 0.0426, 0.9378], ["Al", 0.9181, 0.6134, 0.7138], ["P", 0.9657, 0.2768, 0.7046], ["Al", 0.4805, 0.9063, 0.7496], ["P", 0.451, 0.3462, 0.7474], ["O", 0.0245, 0.3224, 0.9204], ["O", 0.3464, 0.7838, 0.8753], ["Al", 0.9002, 0.9809, 0.7019], ["O", 0.8325, 0.7061, 0.9599], ["P", 0.2036, 0.8986, 0.7272], ["O", 0.6381, 0.5728, 0.828], ["Al", 0.6334, 0.4388, 0.8104], ["P", 0.9111, 0.4881, 0.8691], ["P", 0.514, 0.2548, 0.6473], ["P", 0.7551, 0.908, 0.8469], ["Al", 0.4087, 0.9743, 0.8756], ["O", 0.5589, 0.2787, 0.8253], ["O", 0.4988, 0.4524, 0.9631], ["O", 0.7323, 0.9309, 0.6837], ["O", 0.0956, 0.0291, 0.8013], ["P", 0.3275, 0.1988, 0.8928], ["O", 0.3109, 0.6241, 0.826], ["O", 0.3018, 0.8612, 0.7425], ["O", 0.8045, 0.5392, 0.8701], ["O", 0.6546, 0.6636, 0.6649], ["O", 0.4905, 0.5221, 0.6261], ["O", 0.6238, 0.2859, 0.9619], ["Al", 0.4896, 0.2998, 0.9478], ["O", 0.8897, 0.78, 0.7732], ["O", 0.2099, 0.4905, 0.8833], ["O", 0.7682, 0.0747, 0.9148], ["O", 0.3603, 0.4701, 0.9185], ["O", 0.9328, 0.7344, 0.8258], ["O", 0.4638, 0.8303, 0.6687], ["O", 0.5073, 0.1657, 0.6714], ["O", 0.3209, 0.2542, 0.7644], ["O", 0.4568, 0.28, 0.9114], ["O", 0.9799, 0.5155, 0.8401], ["O", 0.8785, 0.8911, 0.9216], ["P", 0.3251, 0.9053, 0.8048], ["O", 0.8418, 0.8955, 0.7337], ["Al", 0.2031, 0.6428, 0.8939], ["O", 0.9436, 0.9023, 0.6753], ["Al", 0.2678, 0.6331, 0.7923], ["O", 0.3765, 0.2012, 0.631], ["O", 0.7848, 0.8083, 0.8647], ["O", 0.5374, 0.0177, 0.7162], ["O", 0.5033, 0.7813, 0.7275], ["O", 0.8782, 0.2121, 0.6304], ["Al", 0.478, 0.5753, 0.9434], ["Al", 0.7868, 0.843, 0.6588], ["Al", 0.9435, 0.8766, 0.8054], ["O", 0.1555, 0.9785, 0.746], ["O", 0.7883, 0.6453, 0.7287], ["O", 0.7348, 0.5611, 0.6267], ["O", 0.2474, 0.7185, 0.9296], ["O", 0.7024, 0.1407, 0.8095], ["O", 0.6405, 0.6754, 0.9269], ["O", 0.8166, 0.2321, 0.7043], ["Al", 0.4303, 0.7087, 0.8511], ["O", 0.398, 0.8375, 0.7875], ["O", 0.0048, 0.1618, 0.7045], ["P", 0.3335, 0.4674, 0.887], ["O", 0.0805, 0.5533, 0.7842], ["P", 0.3529, 0.7906, 0.6466], ["O", 0.591, 0.0945, 0.8693], ["P", 0.0204, 0.3391, 0.9508], ["P", 0.0124, 0.3394, 0.6414], ["O", 0.8985, 0.1876, 0.9638], ["O", 0.8076, 0.4951, 0.7952], ["O", 0.8871, 0.2517, 0.7716]]}, "definitions": "The barrier for holes is the channel's valence edge less the insulator's, and that for electrons is the insulator's conduction edge less the channel's. By our own rule, the glass's valence edge passes over one filled level for every 20 anions, which in oxides usually puts it 0.2 to 0.7 eV under the highest, and with nitrogen can put it further. Its conduction edge passes over up to as many empty levels that are spread over fewer than ten atoms.", "run_times": ["r²SCAN and HSE06 on the channel's crystal (4 atoms): 11 s on 16 vCPUs (Intel Xeon).", "melt, quench and vibrations of the glass with PET-MAD, 6 runs (116 atoms): 2,844 to 3,034 s each on 4 vCPUs (AMD EPYC).", "r²SCAN relaxation of the glass in the DFT code, with no result: 338 s on 16 vCPUs (AMD EPYC).", "r²SCAN relaxation of the glass in the DFT code, 5 runs (116 atoms): 113 to 223 s each on 16 vCPUs (AMD EPYC).", "levels of the glass in the DFT code, once with HSE06 and twice with dielectric-dependent PBE0, 5 runs (116 atoms): 289 to 526 s each on 16 vCPUs (AMD EPYC, Intel Xeon).", "melt and quench of the insulator on the channel with PET-MAD, 10 runs (299 atoms): 737 to 2,264 s each on 16 vCPUs (AMD EPYC, Intel Xeon).", "r²SCAN relaxation of the stack in the DFT code, 10 runs (389 atoms): 384 to 886 s each on 16 vCPUs (AMD EPYC, Intel Xeon)."]}